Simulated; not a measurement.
{"formula": "TlAcMnSe3", "space_group": "P2_1/m", "property": "relaxed structure and formation energy", "method": {"name": "r²SCAN+rVV10", "program": "our DFT code", "known_error": "On compounds with a large volume per atom in our tests, it missed measured formation enthalpies by 0.06 eV per atom and volumes by 1.7% on average."}, "notes": ["A learned potential took the relaxation's first steps, and DFT finished it. No distortion of lower symmetry was looked for, except any that an order of spins or orbitals brings, so the crystal may be unstable against one.", "The values with spin–orbit coupling rest on a further run, with no atom moved and the spins started along c. All the others leave it out. In our tests on six compounds, our DFT code and VASP differed by 0.01 eV per atom on average in the coupling's effect on the formation energy.", "The hull is built from a list of measured and predicted phases of these elements, in the same method. Most of those were relaxed by a learned potential and then loosely by DFT, which in a few left the potential's cell as it was.", "In our tests the cohesive energies of 22 transition metals missed by 0.4 eV per atom on average, and a compound carries its elements' errors in proportion.", "Without spin–orbit coupling, which lowers free atoms of Tl, Pb, Bi and Po, the cohesive energy is too high.", "A label such as Se1 counts that element's sites, in the structure's order.", "Our list of phases has no other structure of this formula, so none was compared.", "Actinium has no stable isotope, so this crystal is radioactive.", "Without a U, the gap in r²SCAN+rVV10 of a compound with moments on an open d shell can be several times too narrow.", "r²SCAN+rVV10 can choose the wrong magnetic order, or give one to a crystal that really has none."], "values": {"formation_energy_eV_per_atom": -1.353, "energy_above_hull_meV_per_atom": 75, "cohesive_energy_eV_per_atom": 4.31, "band_gap_eV": 1.88, "gap_is_direct": false, "least_direct_gap_eV": 2.22, "density_g_per_cm3": 6.24, "volume_Å3_per_atom": 32.07, "magnetic_order": "antiferromagnetic", "kind_of_order_is_decided_in_this_method": true, "net_moment_μB_per_formula_unit": 0.0, "formation_energy_with_spin_orbit_eV_per_atom": -1.326, "band_gap_with_spin_orbit_eV": 1.87, "dimensions_of_bonding": 3, "is_polar": false, "nearest_neighbours_Å": {"Mn–Se": 2.5, "Ac–Se": 3.08, "Tl–Se": 3.24}, "neighbours": {"Tl": "7 Se at 3.24 to 3.68 Å", "Mn": "4 Se (2 at 2.50 and 2 at 2.60 Å) and 2 Mn at 3.05 Å [MnSe₄ tetrahedron, angles 106 to 117°]", "Ac": "6 Se (3 at 3.08, 2 at 3.10 and 1 at 3.21 Å) [AcSe₆ octahedron, angles 81 to 103°]", "Se1": "1 Mn at 2.50 Å, 2 Ac at 3.10 Å and 3 Tl (1 at 3.24 and 2 at 3.42 Å)", "Se2": "3 Ac at 3.08 Å and 2 Tl at 3.28 Å", "Se3": "3 Mn (1 at 2.50 and 2 at 2.60 Å), 1 Ac at 3.21 Å and 2 Tl at 3.68 Å"}, "shortest_distances_of_other_pairs_Å": {"Mn–Ac": 3.83, "Tl–Mn": 3.91}, "lowest_mixture_of_other_formulas": [{"formula": "Tl2Mn3Se4", "space_group": "P2/c", "share_of_atoms": 0.5, "formation_energy_eV_per_atom": -0.774, "structure_is_by_analogy": true}, {"formula": "TlAc5Se8", "space_group": "I-4", "share_of_atoms": 0.467, "formation_energy_eV_per_atom": -2.203, "structure_is_by_analogy": true}, {"formula": "Tl2Se", "space_group": "P3", "share_of_atoms": 0.033, "formation_energy_eV_per_atom": -0.424, "structure_is_by_analogy": true}], "energy_above_that_mixture_meV_per_atom": 75}, "structure": {"cell": {"a": 9.241, "b": 4.423, "c": 9.525, "beta": 98.67}, "sites": [["Tl", "2e", 0.1712, 0.25, 0.2024], ["Mn", "2e", 0.0774, 0.25, 0.593], ["Ac", "2e", 0.6557, 0.25, 0.1633], ["Se", "2e", 0.1141, 0.25, 0.8584], ["Se", "2e", 0.5761, 0.25, 0.8377], ["Se", "2e", 0.813, 0.25, 0.4872]], "relaxed_in": "r²SCAN+rVV10", "before_relaxation": {"source": "a calculated one from the Alexandria database", "space_group": "P2_1/m", "cell": {"a": 9.391, "b": 4.475, "c": 9.828, "beta": 100.44}, "sites": [["Tl", "2e", 0.1794, 0.25, 0.2007], ["Mn", "2e", 0.0822, 0.25, 0.6009], ["Ac", "2e", 0.6579, 0.25, 0.1614], ["Se", "2e", 0.115, 0.25, 0.8579], ["Se", "2e", 0.5706, 0.25, 0.8423], ["Se", "2e", 0.8138, 0.25, 0.4809]]}}, "notes_on_the_results": {"notes": ["Through its 7 Se, Tl shares faces with 2 Tl, edges with 2 Tl, 3 Mn and 4 Ac, and corners with 3 Mn and 6 Ac. Through its 4 Se, Mn shares edges with 3 Tl, 2 Mn and 2 Ac, and corners with 3 Tl, 2 Mn (Mn–Se–Mn 117°) and 1 Ac. Through its 6 Se, Ac shares edges with 4 Tl, 2 Mn and 4 Ac, and corners with 6 Tl and 1 Mn.", "The formation energy is relative to hcp Tl, antiferromagnetic δ-Mn (lower in r²SCAN+rVV10 than its usual form), fcc Ac and trigonal Se.", "The band gap is indirect, from the zone-boundary point k = (0, 0, 0.5) to the zone-boundary point k = (0, 0.5, 0). The least direct gap lies at the zone-boundary point k = (0.5, 0, −0.5). Here k is in the reciprocal axes of the conventional cell."]}, "run_times": {"relaxation_and_ground_state": ["The learned potential PET-OMat, first guess at the structure, which DFT may not use (12 atoms): 9 s on 4 vCPUs (AMD EPYC).", "Our DFT code, r²SCAN+rVV10 single point, 5 runs (12 atoms, spin-polarised): from 64 s (30 k-points, light settings) to 3.0 min (30 k-points) on 4 vCPUs (Intel Xeon), summing to 8.0 min.", "Our DFT code, r²SCAN+rVV10 single point, 7 runs (24 atoms, spin-polarised, light settings): from 23 s (15 k-points) to 78 s (16 k-points) on 16 vCPUs (Intel Xeon), summing to 4.6 min.", "Our DFT code, r²SCAN+rVV10 relaxation, 4 runs (12 atoms, spin-polarised): from 2.4 min (100 k-points, 2 steps) to 6.4 min (30 k-points, 11 steps) on 16 vCPUs (Intel Xeon), summing to 15 min.", "Our DFT code, r²SCAN+rVV10 single point with band energies, 3 runs (12 atoms, spin-polarised): from 58 s (16 k-points, bands at 13 k-points) to 2.9 min (100 k-points, bands at 53 k-points) on 16 vCPUs (Intel Xeon), summing to 6.5 min.", "Our DFT code, r²SCAN+rVV10+SOC single point with band energies (12 atoms, 16 k-points, bands at 13 k-points): 4.2 min on 16 vCPUs (Intel Xeon).", "Together these used 8.5 vCPU-hours."]}}